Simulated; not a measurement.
{"material": "amorphous SiO₂/largely crystalline HfO₂ with an oxide layer of 50% Ba and 50% P", "family": "dipole layers between amorphous silica and largely crystalline hafnia", "design": {"dopant": "P", "codopant": "Ba", "share": 50}, "added_cations_1e14_per_cm2": {"Ba": 3.63, "P": 3.63}, "method": "Learned potentials made this structure. NEP89 quenched the two films, and PET-MAD relaxed them, and then, with every mass set to 25 u, melted the middle of the stack at 5000 K, held it at 3200 K for 4.5 ps, cooled it to 1400 K in 9 ps and then to 100 K, and relaxed it. r²SCAN at 500 eV (PAW, Γ point, dipole correction) then relaxed it for up to 12 steps, towards 0.12 eV/Å. Atoms tagged 0 stayed where the potentials put them, and those tagged 2 moved as one body. The undoped stacks' and crystalline oxides' values were calculated beforehand in the DFT code, with the same PAW files. A threshold shift is the vacuum step of a blank, which is the same stack with a layer of HfO₂, less this stack's. In trials with P alone, no chain of bonds joined the silica to the hafnia in 3 of 16 cells. The shift of such a cell is that of two separate faces with the oxide between them, and not of a bonded gate stack.", "check_against_measurements": "This method missed its check: for six elements, differences between mean shifts were 0.32 V off, where 0.25 was allowed and predicting no change gives 0.44. That supports a large change's direction, and not its size. The other quantities are unchecked. No measured shift was compared for Ba. No measured shift was compared for P.", "limits": "There is no silicon channel, gate metal or fixed charge, and the layer was put at the interface by hand. The potentials have no explicit long-range electrostatics. PET-MAD's energies favour large dipoles more than r²SCAN's do, so it probably exaggerates differences between layers. The slab's free faces can set its gap. The melt's height is fixed by an assumed volume for each oxide, which the added thickness mostly repeats.", "note": "This is one small glass. Its step scatters from glass to glass by 0.6 to 1.2 V, depending on the layer, so only the mean of many is a prediction. A state's shares are as the DFT code divides it among the atoms, and another division would give other shares.", "zero_of_the_shifts": "The blank only adds HfO₂ to HfO₂, which should shift nothing, yet its vacuum step lies 0.26 ± 0.05 V from that of the stack with no layer, for an unknown cause. So the zero of these shifts is unsure by about that much, and those from the blank were mostly more negative than the measured ones.", "threshold_shift_of_all_cells_V": {"mean": -0.84, "standard_error": 0.082, "cells": 128, "mean_from_the_stack_with_no_layer": -0.575}, "r2SCAN": {"vacuum_step_hafnia_less_silica_eV": -0.247, "slab_gap_eV": 3.586, "highest_filled_state_shares": {"O": 0.95, "Si": 0.0, "Hf": 0.03, "Ba": 0.01, "P": 0.0}, "lowest_empty_state_shares": {"O": 0.73, "Si": 0.25, "Hf": 0.0, "Ba": 0.02, "P": 0.0}, "threshold_shift_V": -1.397, "largest_force_left_eV_per_angstrom": 0.282, "dopants": {"Ba": {"effective_coordination_number": 4.86, "oxygen_bond_angstrom": 2.654, "share_of_its_oxygens_on_Si": 0.0, "share_of_its_oxygens_on_Hf": 0.47}, "P": {"effective_coordination_number": 3.88, "oxygen_bond_angstrom": 1.54, "share_of_its_oxygens_on_Si": 0.12, "share_of_its_oxygens_on_Hf": 0.38}}, "Si_O_Si_bridges": 47, "oxygens_on_one_Si": 2, "O_O_bonds": 0}, "structure_from_the_learned_potentials": {"cell_angstrom": [10.5, 10.5, 30.0], "elements": "O Si Si O O Si Si O O Si O O Si O O O O O Si O O O O O O O O O Si O O Si O O O Si Si O O O Si O O O Si O O Si O O Si Si Si O Si O O O O Si O O Si Si Si O Si Si O O O O O O Hf O Hf Hf O O O O Hf Hf O Hf O O O O O O Hf Hf O O Hf Hf O O Hf O O Hf Hf O O O O Hf Hf O O Hf O O Hf O O O O O Hf O O Hf O Hf O Hf O O O O Hf O O O Hf O O O O Hf O O Ba O Ba P O O O O O O O Ba O P O Ba P O O P", "tags": "0111010000010110100011110101010100000000111101111010001110010101110110011122112221212211122212112211221222211112112111221212121112222212112211211111111111111111111111", "positions_angstrom": [[0.079, 10.281, 7.686], [7.388, 2.314, 11.865], [7.0, 5.825, 10.638], [1.146, 3.542, 9.828], [1.404, 2.57, 7.482], [6.578, 3.206, 9.13], [5.028, 10.358, 7.05], [2.867, 2.865, 5.372], [10.083, 4.404, 7.705], [9.795, 4.608, 6.094], [2.537, 8.238, 8.454], [7.606, 2.589, 10.258], [1.362, 2.436, 5.86], [8.861, 8.439, 11.646], [4.222, 0.294, 10.883], [9.0, 10.304, 5.527], [7.329, 7.193, 9.869], [5.268, 10.115, 8.629], [1.043, 3.939, 8.282], [8.203, 4.44, 5.743], [8.61, 9.202, 9.146], [5.668, 6.097, 11.527], [0.628, 2.179, 11.973], [0.613, 8.812, 10.19], [4.459, 1.349, 6.746], [0.145, 10.13, 12.36], [0.972, 0.906, 5.47], [4.491, 8.161, 10.301], [0.024, 10.211, 6.048], [1.531, 4.695, 12.105], [4.045, 9.175, 6.517], [4.56, 1.901, 10.959], [6.815, 3.069, 7.526], [0.403, 8.743, 5.527], [2.076, 5.134, 7.887], [9.358, 0.05, 8.738], [3.682, 5.298, 8.109], [0.218, 3.483, 5.333], [10.279, 6.094, 5.644], [7.656, 1.917, 5.407], [4.314, 6.644, 10.843], [0.65, 7.36, 12.42], [9.677, 4.775, 13.58], [3.188, 2.669, 11.384], [0.621, 7.326, 6.267], [3.939, 5.559, 9.687], [5.799, 1.916, 12.048], [5.11, 9.636, 10.15], [6.591, 9.569, 10.839], [2.228, 7.192, 6.056], [10.473, 8.656, 11.684], [4.264, 2.882, 6.218], [7.805, 0.562, 6.272], [8.265, 0.832, 7.817], [10.066, 1.004, 11.648], [5.152, 2.523, 9.581], [6.661, 4.786, 9.458], [6.435, 10.212, 6.268], [4.238, 3.925, 7.475], [1.598, 6.252, 11.65], [4.31, 6.599, 7.355], [1.244, 6.395, 10.069], [3.308, 7.849, 7.065], [1.653, 3.257, 11.331], [1.146, 7.719, 9.113], [9.901, 0.837, 10.039], [7.058, 3.302, 5.955], [7.832, 8.613, 10.404], [3.124, 6.706, 11.925], [5.545, 3.432, 5.338], [0.199, 7.421, 7.852], [8.573, 1.265, 12.249], [4.596, 7.188, 21.022], [7.002, 0.24, 20.925], [4.24, 3.697, 23.141], [0.358, 3.699, 24.615], [5.907, 9.002, 20.548], [3.507, 7.159, 19.208], [5.655, 5.452, 22.658], [3.125, 5.446, 22.853], [2.8, 0.195, 24.663], [2.966, 7.219, 17.233], [6.903, 1.946, 24.241], [0.374, 5.257, 20.495], [8.377, 5.447, 22.853], [6.904, 8.945, 24.241], [4.852, 0.568, 17.194], [3.782, 4.876, 15.196], [8.375, 0.533, 17.263], [8.049, 7.195, 24.665], [5.608, 3.7, 24.613], [5.652, 1.949, 22.656], [5.758, 1.94, 20.534], [1.654, 8.944, 24.242], [10.048, 7.152, 20.757], [9.805, 3.696, 21.157], [1.654, 5.445, 24.243], [4.241, 7.197, 23.142], [7.346, 9.053, 19.077], [3.228, 2.399, 15.029], [1.654, 1.946, 24.241], [0.358, 0.199, 24.614], [1.594, 0.484, 19.851], [9.491, 3.696, 23.141], [9.49, 7.198, 23.141], [0.358, 7.201, 24.617], [0.403, 1.95, 22.657], [9.696, 0.291, 20.968], [4.472, 0.057, 20.862], [6.595, 1.549, 16.788], [5.967, 5.3, 20.622], [3.126, 8.946, 22.853], [5.363, 3.209, 16.195], [8.596, 7.439, 18.98], [8.05, 0.195, 24.664], [1.641, 3.445, 20.204], [3.326, 3.893, 19.213], [4.385, 3.814, 21.04], [2.799, 7.193, 24.666], [3.126, 1.948, 22.852], [4.689, 8.843, 18.904], [8.376, 8.947, 22.853], [3.611, 0.079, 18.696], [2.8, 3.696, 24.667], [2.241, 8.389, 20.014], [9.49, 0.197, 23.14], [6.737, 1.529, 18.857], [8.315, 0.313, 19.234], [4.086, 2.03, 19.252], [4.239, 0.197, 23.14], [5.608, 0.201, 24.614], [0.405, 5.451, 22.658], [8.376, 1.948, 22.851], [5.607, 7.2, 24.616], [0.586, 9.207, 20.445], [0.404, 8.95, 22.657], [7.143, 6.894, 20.295], [9.856, 9.092, 18.898], [6.905, 5.445, 24.242], [5.655, 8.95, 22.658], [8.224, 7.162, 17.132], [6.911, 3.624, 20.567], [8.05, 3.695, 24.665], [0.374, 1.989, 20.53], [4.778, 5.416, 18.923], [7.385, 5.81, 13.983], [4.426, 0.236, 14.461], [3.077, 3.656, 17.22], [1.094, 5.33, 15.429], [9.309, 3.677, 18.015], [7.543, 3.551, 12.898], [10.447, 3.753, 17.04], [9.467, 5.026, 18.935], [6.786, 0.544, 15.136], [2.106, 5.696, 19.521], [0.98, 8.052, 15.935], [3.352, 8.591, 15.19], [8.933, 9.282, 15.68], [8.252, 5.473, 11.605], [2.409, 8.416, 16.362], [2.395, 9.682, 17.286], [6.169, 5.784, 16.251], [8.269, 4.952, 13.142], [7.915, 3.592, 17.41], [9.554, 2.384, 18.966], [3.853, 3.499, 15.851]]}, "structure_after_r2SCAN": {"cell_angstrom": [10.5, 10.5, 30.0], "elements": "O Si Si O O Si Si O O Si O O Si O O O O O Si O O O O O O O O O Si O O Si O O O Si Si O O O Si O O O Si O O Si O O Si Si Si O Si O O O O Si O O Si Si Si O Si Si O O O O O O Hf O Hf Hf O O O O Hf Hf O Hf O O O O O O Hf Hf O O Hf Hf O O Hf O O Hf Hf O O O O Hf Hf O O Hf O O Hf O O O O O Hf O O Hf O Hf O Hf O O O O Hf O O O Hf O O O O Hf O O Ba O Ba P O O O O O O O Ba O P O Ba P O O P", "tags": "0111010000010110100011110101010100000000111101111010001110010101110110011122112221212211122212112211221222211112112111221212121112222212112211211111111111111111111111", "positions_angstrom": [[0.079, 10.281, 7.686], [7.335, 2.279, 11.818], [6.959, 5.826, 10.567], [1.125, 3.551, 9.824], [1.404, 2.57, 7.482], [6.528, 3.192, 9.12], [5.028, 10.358, 7.05], [2.867, 2.865, 5.372], [10.083, 4.404, 7.705], [9.795, 4.608, 6.094], [2.537, 8.238, 8.454], [7.579, 2.585, 10.222], [1.362, 2.436, 5.86], [8.826, 8.434, 11.615], [4.15, 0.267, 10.846], [9.0, 10.304, 5.527], [7.299, 7.198, 9.816], [5.268, 10.115, 8.629], [1.043, 3.939, 8.282], [8.203, 4.44, 5.743], [8.598, 9.201, 9.12], [5.66, 6.101, 11.504], [0.605, 2.191, 11.96], [0.581, 8.815, 10.159], [4.459, 1.349, 6.746], [0.138, 10.131, 12.315], [0.972, 0.906, 5.47], [4.478, 8.157, 10.289], [0.024, 10.211, 6.048], [1.542, 4.7, 12.1], [4.045, 9.175, 6.517], [4.516, 1.868, 10.95], [6.815, 3.069, 7.526], [0.403, 8.743, 5.527], [2.076, 5.134, 7.887], [9.358, 0.05, 8.738], [3.682, 5.298, 8.109], [0.218, 3.483, 5.333], [10.279, 6.094, 5.644], [7.656, 1.917, 5.407], [4.293, 6.646, 10.841], [0.603, 7.37, 12.382], [9.624, 4.611, 13.402], [3.165, 2.673, 11.341], [0.621, 7.326, 6.267], [3.92, 5.559, 9.686], [5.77, 1.858, 11.997], [5.088, 9.634, 10.147], [6.574, 9.572, 10.814], [2.228, 7.192, 6.056], [10.439, 8.659, 11.654], [4.264, 2.882, 6.218], [7.805, 0.562, 6.272], [8.265, 0.832, 7.817], [10.049, 1.015, 11.648], [5.114, 2.49, 9.561], [6.583, 4.781, 9.408], [6.435, 10.212, 6.268], [4.238, 3.925, 7.475], [1.588, 6.264, 11.682], [4.31, 6.599, 7.355], [1.271, 6.403, 10.08], [3.308, 7.849, 7.065], [1.639, 3.264, 11.33], [1.148, 7.712, 9.119], [9.884, 0.846, 10.033], [7.058, 3.302, 5.955], [7.804, 8.614, 10.371], [3.117, 6.745, 11.93], [5.545, 3.432, 5.338], [0.199, 7.421, 7.852], [8.552, 1.287, 12.233], [3.989, 6.219, 20.675], [6.409, -0.702, 20.563], [3.659, 2.728, 22.802], [-0.223, 2.731, 24.277], [5.315, 8.038, 20.218], [2.943, 6.199, 18.838], [5.074, 4.483, 22.319], [2.545, 4.478, 22.514], [2.219, -0.773, 24.325], [2.252, 6.375, 16.913], [6.322, 0.977, 23.903], [-0.182, 4.261, 20.134], [7.796, 4.478, 22.515], [6.323, 7.977, 23.903], [4.113, -0.472, 16.864], [3.502, 4.032, 14.958], [7.673, -0.549, 16.888], [7.468, 6.226, 24.326], [5.028, 2.731, 24.274], [5.072, 0.981, 22.317], [5.175, 0.989, 20.18], [1.074, 7.976, 23.904], [9.493, 6.177, 20.383], [9.221, 2.723, 20.806], [1.073, 4.477, 23.905], [3.66, 6.228, 22.804], [6.742, 8.095, 18.755], [2.641, 1.691, 14.561], [1.073, 0.977, 23.903], [-0.222, -0.769, 24.276], [1.018, -0.476, 19.572], [8.911, 2.728, 22.803], [8.91, 6.23, 22.803], [-0.223, 6.232, 24.279], [-0.177, 0.982, 22.319], [9.113, -0.672, 20.639], [3.872, -0.913, 20.549], [5.877, 0.359, 16.41], [5.376, 4.358, 20.286], [2.546, 7.977, 22.515], [4.85, 2.101, 15.766], [8.013, 6.536, 18.729], [7.469, -0.773, 24.325], [1.054, 2.474, 19.834], [2.764, 2.923, 18.876], [3.795, 2.864, 20.687], [2.218, 6.225, 24.327], [2.545, 0.98, 22.514], [4.105, 7.89, 18.577], [7.795, 7.979, 22.514], [2.92, -0.918, 18.48], [2.219, 2.727, 24.328], [1.68, 7.491, 19.599], [8.909, -0.771, 22.801], [6.118, 0.589, 18.48], [7.717, -0.624, 18.869], [3.461, 1.04, 18.936], [3.658, -0.771, 22.802], [5.027, -0.768, 24.275], [-0.176, 4.482, 22.32], [7.796, 0.979, 22.513], [5.027, 6.231, 24.278], [0.004, 8.244, 20.123], [-0.176, 7.981, 22.319], [6.571, 5.952, 20.043], [9.257, 8.179, 18.594], [6.324, 4.477, 23.904], [5.074, 7.981, 22.32], [7.664, 6.105, 16.924], [6.311, 2.678, 20.205], [7.469, 2.727, 24.327], [-0.217, 1.02, 20.214], [4.212, 4.464, 18.572], [7.407, 5.807, 13.856], [3.544, -0.707, 14.211], [2.624, 2.725, 16.852], [0.767, 4.461, 15.464], [8.848, 2.61, 17.618], [7.391, 3.553, 12.832], [9.986, 2.589, 16.643], [9.066, 3.939, 18.519], [5.979, -0.635, 14.748], [1.547, 4.73, 19.146], [0.126, 7.124, 15.857], [2.332, 7.73, 14.828], [8.199, 8.139, 15.3], [8.23, 5.41, 11.48], [1.566, 7.563, 16.123], [1.641, 8.823, 17.024], [5.99, 4.545, 15.869], [8.232, 4.9, 13.005], [7.462, 2.605, 17.004], [8.998, 1.321, 18.594], [3.398, 2.609, 15.479]]}, "run_times": ["melt and quench of 2 cells with the learned potential PET-MAD, 64 runs (166 atoms): 2,567 to 7,205 s each on 4 vCPUs (AMD EPYC, Intel Xeon).", "r²SCAN relaxation, 128 runs (166 atoms): 124 to 1,775 s each on 16 vCPUs (AMD EPYC, Intel Xeon).", "HSE06 single point, 4 runs (166 atoms): 391 to 830 s each on 16 vCPUs (AMD EPYC)."]}